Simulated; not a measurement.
{"formula": "Sr4Pt", "space_group": "Cmce", "property": "plasma frequency and Fermi velocity", "method": {"name": "r²SCAN+rVV10", "program": "The DFT code and BoltzTraP2 26.3.1", "known_error": "In our tests on 28 metals, its plasma frequencies missed the measured ones by 13% in the median and were mostly too high, most of all in the magnets Fe and FeSn, at 1.7 and 2.6 times the measured."}, "notes": ["BoltzTraP2 interpolated the bands from 1410 irreducible k-points. The sums over the Fermi surface are at 300 K, without spin–orbit coupling. The plasma frequency is Drude's, unscreened. All electrons are taken to have one mean free path λ, which isn't calculated. Correlations that make electrons heavier are left out."], "structure": {"cell": {"a": 8.503, "b": 14.991, "c": 7.077}, "sites": [["Sr", "8e", 0.25, 0.0782, 0.25], ["Sr", "8f", 0, 0.1648, 0.7724], ["Pt", "4a", 0, 0, 0]], "relaxed_in": "r²SCAN+rVV10", "starting_structure": "a calculated one from the Alexandria database"}, "values": {"plasma_frequency_eV": 2.01, "rms_fermi_velocity_1e5_m_per_s": 3.37, "resistivity_times_mean_free_path_1e-16_ohm_m2": 43.5, "lowest_plasma_frequency_eV": 1.8, "highest_plasma_frequency_eV": 2.29, "resistivity_times_mean_free_path_along_best_axis_1e-16_ohm_m2": 33.5, "resistivity_times_mean_free_path_along_worst_axis_1e-16_ohm_m2": 54.5}, "ground_state": {"method": "r²SCAN+rVV10", "program": "dft", "energy_above_hull_meV_per_atom": 1, "magnetic_order": "none"}, "notes_on_the_results": {"notes": ["The plasma frequency is 2.29 eV along c, 1.90 along a and 1.80 along b, with a root mean square of 2.01. On their own k-mesh, these sums have 0.61 states per eV and atom at the Fermi level.", "The resistivity times λ is 33.5 × 10⁻¹⁶ Ω m² along c, 48.3 along a and 54.5 along b, with a harmonic mean of 43.5."]}, "run_times": {"this_property": ["r²SCAN+rVV10 single point with band energies, 9 runs (10 atoms, 96 k-points): from 8 s (bands at 36 k-points) to 59 s (bands at 1,410 k-points) on 16 vCPUs (AMD EPYC), summing to 3.9 min.", "BoltzTraP2, band interpolation and Boltzmann transport, 5 runs (10 atoms, 7 bands): from 3 s (92 irreducible k-points) to 11 s (1,410 irreducible k-points) on 4 vCPUs (Intel Xeon), summing to 25 s.", "Together these used 65 vCPU-minutes."]}}